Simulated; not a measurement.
{"formula": "Ti0.733Zr0.267S3", "space_group": "P2_1/m", "property": "random alloy", "of": {"alloy": "Ti1-xZrxS3", "x": 0.267}, "method": {"name": "r²SCAN+rVV10 on a special quasirandom cell of 120 atoms, at 0 K and without the entropy of mixing; the gap is HSE06's without spin–orbit coupling, self-consistent on one k-point, plus what a dense mesh adds in the end members, and with degenerate band edges averaged", "program": "The DFT code, and icet 4.0 for the arrangement", "known_error": "In our tests on 150 semiconductors to which it gave 1 to 4 eV, HSE06 missed the measured gap by 0.3 eV on average, and was up to about 1 eV too narrow in ionic ones; in 15 alloys, mostly of tetrahedral semiconductors, its bowing was 0.2 eV off on average."}, "notes": ["A point with no name holds a band edge of an end member, and in the alloy may lie on a valley's slope.", "The distances are means over each shared site's 8 nearest atoms.", "The formation energy is relative to ω-Ti (lower in r²SCAN+rVV10 than its usual form), ω-Zr (lower in r²SCAN+rVV10 than its usual form) and orthorhombic S₈.", "Coordinates of k are in the reciprocal axes of the conventional cell."], "caution": "Some of these results are doubtful; see the notes after them.", "structure": {"cell": {"a": 5.037, "b": 3.47, "c": 8.887, "beta": 97.43}, "sites": [[{"Ti": 0.733, "Zr": 0.267}, "2e", 0.2155, 0.25, 0.3474], ["S", "2e", 0.0285, 0.25, 0.8232], ["S", "2e", 0.6234, 0.25, 0.8262], ["S", "2e", 0.738, 0.25, 0.4489]], "relaxed_in": "r²SCAN+rVV10", "starting_structure": "one between the relaxed TiS3 and ZrS3, both begun in the structure of TiS3, which is a measured one from the Crystallography Open Database"}, "values": {"band_gap_eV": 1.31, "band_gap_with_spin_orbit_eV": 1.31, "gap_type": null, "valence_top_at": "Γ", "conduction_bottom_at": "zone-boundary point k = (0, 0, 0.5)", "least_direct_gap_eV": 1.33, "gaps_to_the_conduction_edge_at_other_points_eV": {"near k = (0.22, 0, −0.02)": 1.58, "zone-boundary point k = (0.5, 0, −0.5)": 1.63, "zone-boundary point k = (0.5, 0, 0)": 1.71}, "bowing_at_this_x_eV": 0.12, "end_members_gaps_in_this_structure_eV": {"TiS3": 1.08, "ZrS3": 1.98}, "mixing_energy_meV_per_atom": 7.8, "interaction_parameter_eV_per_shared_site": 0.16, "formation_energy_eV_per_atom": -1.227, "density_g_per_cm3": 3.36, "volume_Å3_per_atom": 19.25, "volume_above_vegards_law_percent": 0.3, "mean_nearest_neighbour_distances_Å": {"Ti–S": 2.53, "Zr–S": 2.62}}, "ground_state": {"method": "r²SCAN+rVV10", "program": "dft", "energy_above_hull_meV_per_atom": 8}, "notes_on_the_results": {"notes": ["The direct and indirect gaps are too close to tell which is the smaller.", "The structure is the supercell's average, in TiS3's symmetry, and the atoms lie up to 0.18 Å from its sites. A learned potential took the relaxation's first steps, and DFT finished it."]}, "run_times": {"this_property": ["r²SCAN+rVV10 single point, 7 runs (8 atoms): from 7 s (80 k-points, light settings) to 20 s (288 k-points) on 4 vCPUs, summing to 84 s.", "r²SCAN+rVV10 relaxation, 2 runs (8 atoms, 8 steps): 15 s (60 k-points) and 19 s (126 k-points) on 4 vCPUs.", "r²SCAN+rVV10 relaxation, 3 runs: from 6 s (8 atoms, 288 k-points, 4 steps) to 3.0 min (120 atoms, 2×2×2 k-mesh, 7 steps) on 16 vCPUs (AMD EPYC), summing to 3.2 min.", "r²SCAN+rVV10 single point with band energies, 7 runs (8 atoms): from 6 s (150 k-points, bands at 22 k-points) to 16 s (150 k-points, bands at 244 k-points) on 4 vCPUs, summing to 64 s.", "r²SCAN+rVV10 single point with band energies, 2 runs: 6 s (8 atoms, 60 k-points, bands at 125 k-points) and 50 s (120 atoms, 1 k-point, bands at 5 k-points) on 16 vCPUs (AMD EPYC).", "The learned potential PET-MAD, first guess at the structure, which DFT may not use (8 atoms): 9 s on 4 vCPUs (AMD EPYC).", "The learned potential PET-MAD, relaxations of the shaken end members, with the choice of their supercell (120 atoms): 80 s on 4 vCPUs (AMD EPYC).", "HSE06 single point with band energies, 4 runs (8 atoms, bands at 5 k-points): from 17 s (120 k-points) to 22 s (15 k-points) on 16 vCPUs (AMD EPYC), summing to 80 s.", "icet and the learned potential PET-MAD, search for a special quasirandom structure, and its relaxation to start DFT from (120 atoms): 2.0 min on 4 vCPUs (AMD EPYC).", "r²SCAN+rVV10+SOC single point with band energies, 2 runs (8 atoms, 15 k-points, bands at 5 k-points): 12 s each on 4 vCPUs (AMD EPYC).", "HSE06 single point with unfolded bands (120 atoms, 1 k-point, bands at 5 k-points): 76 min on 16 vCPUs (AMD EPYC).", "Together these used 22 vCPU-hours.", "Its runs, timed or not, include those on its pure end members."]}}